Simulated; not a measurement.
{"formula": "Sr2AgZn", "space_group": "Amm2", "property": "optical response and colour of a metal", "method": {"name": "r²SCAN", "program": "dft", "known_error": "In our tests on 21 metals, its reflectance near 633 nm missed the measured one by 4 percentage points in the median, but by 19 to 28 in copper, TiN and AuAl₂, and in an earlier test by 38 in VN."}, "notes": ["The spectrum is that of independent particles, without local fields or spin–orbit coupling. The free electrons' damping isn't calculated, but taken as 0.1 eV. The transitions between bands are smeared by 0.1 eV, and their lifetimes, which would smooth peaks and dips, are left out.", "A reflectance is a flat surface's at normal incidence, and the colour is that of its mirror reflection in daylight. They and ε are means over polarisations. The film is free-standing and has that mean ε, and the sunlight is AM1.5G. The sphere is far smaller than the wavelength, and a value for a range is a mean over photon energy. The dip is the lowest clear local minimum from 390 to 750 nm, and its place is only rough.", "r²SCAN puts the filled d bands of Ag too high, so any transitions from them begin too low, in a true metal by some tenths of an eV.", "The lowest plasmon is taken as the first energy at which ε₁ rises through zero with an ε₂ under 2, or under 5 if that zero is sharp. The strongest peak of energy loss can lie far higher."], "structure": {"cell": {"a": 4.633, "b": 4.573, "c": 11.939}, "sites": [["Sr", "2a", 0, 0, 0], ["Sr", "2b", 0.5, 0, 0.2839], ["Ag", "2a", 0, 0, 0.7014], ["Zn", "2b", 0.5, 0, 0.5807]], "relaxed_in": "r²SCAN", "starting_structure": "a calculated one from the Open Quantum Materials Database"}, "values": {"unscreened_plasma_energy_of_free_electrons_eV": 3.93, "least_unscreened_plasma_energy_over_polarisations_eV": 3.14, "polarisation_of_plasmon_and_onset": "along a", "lowest_plasmon_eV": 4.27, "interband_onset_eV": null, "width_of_clear_window_above_plasmon_eV": 0.0, "reflectance_percent": {"450 nm": 56, "550 nm": 69, "633 nm": 65, "650 nm": 66}, "permittivity_at_633_nm": {"ε1": -8.4, "ε2": 8.4}, "dip_in_reflectance": {"wavelength_nm": 470, "reflectance_percent": 53}, "interband_ε2": {"0.5 eV": 73, "0.75 eV": 51, "1 eV": 27, "1.25 eV": 20, "1.5 eV": 13, "2 eV": 8.4, "3 eV": 3.9, "5 eV": 2.4}, "plasmonic_quality_−ε1/ε2_at_633_nm": 1.0, "colour_CIELAB": {"L*": 85, "a*": -2, "b*": 9, "C*": 9}, "sunlight_absorbed_by_an_opaque_piece_percent": 29, "daylight_through_a_10_nm_film_percent": 49, "width_of_hyperbolic_range_eV": 0.0, "absorption_of_a_small_sphere_in_water_um2_per_um3": {"400 to 700 nm": 42, "700 to 1350 nm": 5.4}, "mean_interband_ε2_from_800_to_2500_nm": 35}, "ground_state": {"method": "r²SCAN", "program": "dft", "energy_above_hull_meV_per_atom": 3, "magnetic_order": "none"}, "notes_on_the_results": {"notes": ["The free electrons' plasma energy is 3.93 eV (4.6 along a, 3.9 along b and 3.1 along c). The plasmon is given for light polarised along a, where the crystal conducts best. With the transitions between bands, the lowest plasmon lies at 4.27 eV, where that polarisation's ε₁ rises through zero and ε₂, with the free electrons' part, is 1.7. By axis, the lowest plasmons are: 4.27 eV along a, 4.11 eV along b and 4.88 eV (a zero at 0.48 eV is too damped) along c.", "Up to 8 eV, the mean ε₂ of the transitions between bands has local peaks of 5.8 at 2.8 eV and 3.2 at 5.6 eV. For light polarised along a, the ε₂ of the transitions between bands is already over 1 at 0.3 eV, the lowest energy that is looked at, so no onset is given. It is over 1 at the plasmon, so no clear window, in which it would stay under 1, opens there.", "At 633 nm, by axis, ε is −12 + 8.1i along a, −5.7 + 7.3i along b and −7.1 + 9.9i along c. Depending on the polarisation, it reflects 76% along a, 59% along b and 61% along c, a contrast of 17 points.", "Between 0.5 and 5 eV, a small sphere of it in water absorbs with its most prominent peak at 3.36 eV, where its cross-section for each volume is 164 μm² per μm³ and ε is −3.1 + 1.3i for the polarisation that absorbs most. The sphere's plasmon needs ε₁ near −3.5 and a small ε₂.", "From 4.12 eV to 4.87 eV, ε₁ is negative for one polarisation and positive for another, and that is the widest of several such stretches. But to count as hyperbolic it has to be larger in size than ε₂ in both, and no such range is 0.05 eV wide. Within that stretch it comes nearest at 4.65 eV, where ε is 0.46 + 2.1i along a, 0.71 + 2.3i along b and −0.50 + 1.6i along c."]}, "run_times": {"this_property": ["r²SCAN single point with independent-particle optics (4 atoms, 480 k-points, 45 empty bands): 13 min on 4 vCPUs (AMD EPYC)."]}}